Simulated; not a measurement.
{"formula": "TaNb2Au", "space_group": "Cmmm", "property": "Bader charges", "method": {"name": "r²SCAN, with Bader's analysis of the density", "program": "our DFT code", "known_error": "In our tests on over 100 crystals, our DFT code's and VASP's mean charges of an element differed by 0.01 e in the median, and by about 0.3 e at most, in perchlorates, where our DFT code's match a calculation with all the electrons."}, "notes": ["A Bader charge is not an oxidation state: in a salt it's usually smaller, and in an alloy it also counts how the atoms share the space.", "Our own script averages the atoms' charges, and gives any maximum of the density on a bond between two like atoms of a non-metal or metalloid to those atoms.", "Electrons between the atoms, as in an electride, count as an atom's unless the density has a maximum there.", "The values leave out spin–orbit coupling."], "values": {"mean_charges_e": {"Ta": 0.03, "Nb": 0.4, "Au": -0.84}, "mean_basin_volumes_Å3": {"Ta": 17.9, "Nb": 16.5, "Au": 20.0}}, "structure": {"cell": {"a": 3.479, "b": 4.396, "c": 9.268}, "sites": [["Ta", "2a", 0, 0, 0], ["Nb", "4l", 0, 0.5, 0.2509], ["Au", "2d", 0, 0, 0.5]], "relaxed_in": "r²SCAN", "starting_structure": "a calculated one, made by putting other elements into a structure from the Materials Project or the Crystallography Open Database and relaxing it with the learned potential PET-OMat"}, "ground_state": {"method": "r²SCAN", "program": "our DFT code", "energy_above_hull_meV_per_atom": 17, "magnetic_order": "none"}, "run_times": {"this_property": ["Our DFT code, r²SCAN single point with Bader charges (4 atoms, 2,888 k-points): 28 s on 4 vCPUs (AMD EPYC)."]}}